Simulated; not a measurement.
{"formula": "Ca2ScHfO6", "space_group": "P2_1/c", "property": "plasma frequency and Fermi velocity", "method": {"name": "r²SCAN", "program": "The DFT code and BoltzTraP2 26.3.1", "known_error": "In our tests on 28 metals, its plasma frequencies missed the measured ones by 13% in the median and were mostly too high, most of all in the magnets Fe and FeSn, at 1.7 and 2.6 times the measured."}, "notes": ["BoltzTraP2 interpolated the bands from 4632 irreducible k-points. The sums over the Fermi surface are at 300 K, without spin–orbit coupling. The plasma frequency is Drude's, unscreened. All electrons are taken to have one mean free path λ, which isn't calculated. Correlations that make electrons heavier are left out.", "These are the figures of the magnetic order that is given, and can change much with that order.", "The remaining notes are on the crystal's structure and ground state.", "r²SCAN can give a metal moments that are too large, or that the real one lacks, and can choose the wrong order."], "caution": "The crystal's structure or ground state is in some doubt; see the notes after the results.", "structure": {"cell": {"a": 5.577, "b": 5.773, "c": 9.614, "beta": 125.04}, "sites": [["Ca", "4e", 0.2302, 0.0549, 0.7481], ["Sc", "2a", 0, 0, 0], ["Hf", "2d", 0.5, 0, 0.5], ["O", "4e", 0.1469, 0.2049, 0.4416], ["O", "4e", 0.2358, 0.7092, 0.4378], ["O", "4e", 0.3649, 0.0432, 0.2513]], "relaxed_in": "r²SCAN", "starting_structure": "a calculated one from the Alexandria database"}, "values": {"plasma_frequency_eV": 1.21, "rms_fermi_velocity_1e5_m_per_s": 0.95, "resistivity_times_mean_free_path_1e-16_ohm_m2": 35.3, "lowest_plasma_frequency_eV": 0.94, "highest_plasma_frequency_eV": 1.51, "resistivity_times_mean_free_path_along_best_axis_1e-16_ohm_m2": 23.3, "resistivity_times_mean_free_path_along_worst_axis_1e-16_ohm_m2": 55.0, "spin_polarisation_of_current_percent": -100}, "ground_state": {"method": "r²SCAN", "program": "dft", "energy_above_hull_meV_per_atom": 113, "magnetic_order": "ferromagnetic", "kind_of_order_is_decided_in_this_method": false}, "notes_on_the_results": {"notes": ["The plasma frequency is 1.51 eV at 3° from the normal to the ab plane, 1.10 along b and 0.94 at 3° from a, with a root mean square of 1.21.", "The resistivity times λ is 23.3 × 10⁻¹⁶ Ω m² at 3° from the normal to the ab plane, 42.1 along b and 55.0 at 3° from a, with a harmonic mean of 35.3.", "The mean plasma frequency is 0.01 eV for the majority spin and 1.21 eV for the minority spin, which add in squares. In these sums the two spins have 0.00 and 0.78 states per eV and atom. With one relaxation time, the current's spin polarisation is 100%, in favour of the minority spin.", "The remaining notes are on the crystal's structure and ground state.", "The crystal's carriers and moments are those of holes in its anions' p bands. A functional without exact exchange spreads such holes too far, and so can a hybrid on the same symmetric structure. A real crystal would probably trap them, on single anions or in bonds between two, and not be a magnetic metal."]}, "run_times": {"this_property": ["r²SCAN single point with band energies, 20 runs (20 atoms, 350 k-points, spin-polarised): from 42 s (bands at 88 k-points) to 88 s (bands at 320 k-points) on 16 vCPUs (AMD EPYC), summing to 22 min.", "BoltzTraP2, band interpolation and Boltzmann transport, 4 runs (20 atoms, 19 bands): from 6 s (88 irreducible k-points) to 20 s (1,640 irreducible k-points) on 4 vCPUs (AMD EPYC), summing to 40 s.", "BoltzTraP2, band interpolation and Boltzmann transport (20 atoms, 19 bands, 4,632 irreducible k-points): 70 s on 32 vCPUs (AMD EPYC).", "Together these used 6.6 vCPU-hours."]}}